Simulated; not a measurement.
{"material": "amorphous La₀.₅Ta₀.₅O₁.₂₂N₀.₅₂ on GaN", "family": "amorphous insulators on GaN and silicon carbide", "design": {"channel": "GaN", "host": "Ta", "guest": "La", "share": 0.5, "nitrogen": 0.3}, "what": "one periodic stack of amorphous La₀.₅Ta₀.₅O₁.₂₂N₀.₅₂ and GaN(0001), with two interfaces", "formula": "Ga120La19Ta19H18N142O52", "method": "Quenched from the melt with the learned potential PET-MAD, and partly relaxed in r²SCAN with the channel's inner planes held. The barriers use this stack's line-up, HSE06 edges for the channel, and dielectric-dependent PBE0 edges for the vibrating glass. The channel is two mirrored halves, whose backs are capped with hydrogen and face each other across a gap.", "check_against_measurements": {"summary": "Barriers for holes were compared with 18 photoemission values from three groups, mostly of simple oxides on GaN. A change of insulator within one group's values was 0.63 eV off, against 1.03 eV for predicting no change, but among the metal oxides alone it was hardly better than predicting no change. Barriers for electrons failed the same check (1.6 eV off, no better than no change), and oxynitrides, the interface's own dipole and the other properties are unchecked.", "properties": {"barrier for holes": {"bar": "missed, with an error in a change of 0.63 eV, where 0.5 was allowed and predicting no change gives 1.03", "least_change_taken_as_resolved": "0.65 eV"}}, "failed": {"barrier for electrons": "an error in a change of 1.63 eV, against a bar of 0.50 and 1.60 for predicting no change"}}, "known_limit": "Against 12 measured cases on GaN and SiC, ten of this method's conduction edges were within about 0.8 eV, as often high as low. MgO's was about 3 eV too low, and that of an oxide of Al and Ti 1.5 eV too high. So a change in the barrier for electrons between insulators was no better than predicting none.", "caveats": ["By our own rule, a cell is partly crystallised if its cations' strongest Bragg peak is over half a perfect crystal's. Glassy ones have 0.15 to 0.4 of it, and some lie between.", "The hybrid's gaps of these glasses can miss those of real films by about 2 eV either way. Silica's is 9.9 eV against a measured 8.9 (Afanas'ev and Stesmans, 2000), and MgO's barriers on GaN are 2.3 eV for holes and 0.1 for electrons, against a measured 1.2 and 2.8 (Supardan and colleagues, 2019)."], "against_photoemission": "This very pair wasn't compared. In the check's La₂O₃ on GaN, the barrier for holes is 0.97 eV below one group's measured value. In the check's Ta₂O₅ on GaN, the insulator's conduction edge over the channel's valence edge is 0.78 eV above one group's measured value, and the barrier for holes is 0.44 eV above one group's measured value. Nitrogen moves the valence edge, and this design may miss by another amount.", "quench_ps": 13.8, "partly_crystallised": false, "strongest_bragg_peak_of_the_cations": 0.396, "barriers_ev": {"electrons": 0.398, "holes": 0.701}, "r2scan_gap_at_one_k_point_ev": 2.411, "largest_force_left_ev_angstrom": 0.283, "structure_from_learned_potential": {"lattice_angstrom": [[9.567, 5.524, 0.0], [-9.567, 5.524, 0.0], [0.0, 0.0, 46.988]], "sites_fractional": [["Ga", 0.0167, 0.5022, 0.5965], ["Ga", 0.1675, 0.8382, 0.5992], ["Ga", 0.9909, 0.9967, 0.5955], ["Ga", 0.1634, 0.3537, 0.5954], ["Ga", 0.3157, 0.6534, 0.5962], ["Ga", 0.3246, 0.1719, 0.5985], ["Ga", 0.4983, 0.5005, 0.5982], ["Ga", 0.6605, 0.8355, 0.5949], ["Ga", 0.4943, 0.0044, 0.5986], ["Ga", 0.6705, 0.3341, 0.6], ["Ga", 0.8347, 0.668, 0.5985], ["Ga", 0.836, 0.1702, 0.5957], ["N", 0.1661, 0.6773, 0.5821], ["N", 0.3286, 0.0063, 0.5846], ["N", 0.1582, 0.1747, 0.5848], ["N", 0.3388, 0.5027, 0.5815], ["N", 0.4868, 0.8306, 0.5847], ["N", 0.5013, 0.3341, 0.5854], ["N", 0.6668, 0.6665, 0.5836], ["N", 0.828, 0.0001, 0.5821], ["N", 0.6643, 0.1662, 0.5843], ["N", 0.8404, 0.5014, 0.5861], ["N", 0.0005, 0.8339, 0.5838], ["N", 0.9938, 0.3326, 0.58], ["Ga", 0.1665, 0.6685, 0.5412], ["Ga", 0.3323, 0.0004, 0.5426], ["Ga", 0.1658, 0.1681, 0.5423], ["Ga", 0.3349, 0.5004, 0.5408], ["Ga", 0.4975, 0.8331, 0.5424], ["Ga", 0.5006, 0.3335, 0.543], ["Ga", 0.6667, 0.6661, 0.5421], ["Ga", 0.833, 0.0004, 0.5411], ["Ga", 0.6663, 0.1669, 0.5425], ["Ga", 0.8343, 0.4998, 0.5431], ["Ga", 0.0004, 0.8326, 0.5421], ["Ga", 0.9991, 0.333, 0.54], ["N", 0.0, 0.5, 0.5282], ["N", 0.1667, 0.8333, 0.5282], ["N", 0.0, 0.0, 0.5282], ["N", 0.1667, 0.3333, 0.5282], ["N", 0.3333, 0.6667, 0.5282], ["N", 0.3333, 0.1667, 0.5282], ["N", 0.5, 0.5, 0.5282], ["N", 0.6667, 0.8333, 0.5282], ["N", 0.5, 0.0, 0.5282], ["N", 0.6667, 0.3333, 0.5282], ["N", 0.8333, 0.6667, 0.5282], ["N", 0.8333, 0.1667, 0.5282], ["Ga", 0.0, 0.5, 0.4866], ["Ga", 0.1667, 0.8333, 0.4866], ["Ga", 0.0, 0.0, 0.4866], ["Ga", 0.1667, 0.3333, 0.4866], ["Ga", 0.3333, 0.6667, 0.4866], ["Ga", 0.3333, 0.1667, 0.4866], ["Ga", 0.5, 0.5, 0.4866], ["Ga", 0.6667, 0.8333, 0.4866], ["Ga", 0.5, 0.0, 0.4866], ["Ga", 0.6667, 0.3333, 0.4866], ["Ga", 0.8333, 0.6667, 0.4866], ["Ga", 0.8333, 0.1667, 0.4866], ["N", 0.1667, 0.6667, 0.473], ["N", 0.3333, 1.0, 0.473], ["N", 0.1667, 0.1667, 0.473], ["N", 0.3333, 0.5, 0.473], ["N", 0.5, 0.8333, 0.473], ["N", 0.5, 0.3333, 0.473], ["N", 0.6667, 0.6667, 0.473], ["N", 0.8333, 1.0, 0.473], ["N", 0.6667, 0.1667, 0.473], ["N", 0.8333, 0.5, 0.473], ["N", 0.0, 0.8333, 0.473], ["N", 1.0, 0.3333, 0.473], ["Ga", 0.1667, 0.6667, 0.4313], ["Ga", 0.3333, 1.0, 0.4313], ["Ga", 0.1667, 0.1667, 0.4313], ["Ga", 0.3333, 0.5, 0.4313], ["Ga", 0.5, 0.8333, 0.4313], ["Ga", 0.5, 0.3333, 0.4313], ["Ga", 0.6667, 0.6667, 0.4313], ["Ga", 0.8333, 1.0, 0.4313], ["Ga", 0.6667, 0.1667, 0.4313], ["Ga", 0.8333, 0.5, 0.4313], ["Ga", 0.0, 0.8333, 0.4313], ["Ga", 1.0, 0.3333, 0.4313], ["N", 0.0, 0.5, 0.4177], ["N", 0.1667, 0.8333, 0.4177], ["N", 0.0, 0.0, 0.4177], ["N", 0.1667, 0.3333, 0.4177], ["N", 0.3333, 0.6667, 0.4177], ["N", 0.3333, 0.1667, 0.4177], ["N", 0.5, 0.5, 0.4177], ["N", 0.6667, 0.8333, 0.4177], ["N", 0.5, 0.0, 0.4177], ["N", 0.6667, 0.3333, 0.4177], ["N", 0.8333, 0.6667, 0.4177], ["N", 0.8333, 0.1667, 0.4177], ["Ga", 0.0, 0.5, 0.376], ["Ga", 0.1667, 0.8333, 0.376], ["Ga", 0.0, 0.0, 0.376], ["Ga", 0.1667, 0.3333, 0.376], ["Ga", 0.3333, 0.6667, 0.376], ["Ga", 0.3333, 0.1667, 0.376], ["Ga", 0.5, 0.5, 0.376], ["Ga", 0.6667, 0.8333, 0.376], ["Ga", 0.5, 0.0, 0.376], ["Ga", 0.6667, 0.3333, 0.376], ["Ga", 0.8333, 0.6667, 0.376], ["Ga", 0.8333, 0.1667, 0.376], ["N", 0.1667, 0.6667, 0.3624], ["N", 0.3333, 1.0, 0.3624], ["N", 0.1667, 0.1667, 0.3624], ["N", 0.3333, 0.5, 0.3624], ["N", 0.5, 0.8333, 0.3624], ["N", 0.5, 0.3333, 0.3624], ["N", 0.6667, 0.6667, 0.3624], ["N", 0.8333, 1.0, 0.3624], ["N", 0.6667, 0.1667, 0.3624], ["N", 0.8333, 0.5, 0.3624], ["N", 0.0, 0.8333, 0.3624], ["N", 1.0, 0.3333, 0.3624], ["H", 0.3333, 1.0, 0.3407], ["H", 0.1667, 0.1667, 0.3407], ["H", 0.3333, 0.5, 0.3407], ["H", 0.5, 0.8333, 0.3407], ["H", 0.6667, 0.6667, 0.3407], ["H", 0.6667, 0.1667, 0.3407], ["H", 0.8333, 0.5, 0.3407], ["H", 0.0, 0.8333, 0.3407], ["H", 1.0, 0.3333, 0.3407], ["Ga", 0.9912, 0.4775, 0.9959], ["Ga", 0.1564, 0.8178, 0.0006], ["Ga", 0.008, 0.0012, 0.9989], ["Ga", 0.1643, 0.3284, 0.0012], ["Ga", 0.3304, 0.6594, 0.9988], ["Ga", 0.3367, 0.1693, 0.0011], ["Ga", 0.5021, 0.5014, 0.0021], ["Ga", 0.669, 0.8367, 0.9991], ["Ga", 0.4915, 0.9903, 0.0004], ["Ga", 0.6821, 0.3242, 0.0008], ["Ga", 0.8309, 0.6644, 0.0017], ["Ga", 0.8249, 0.1744, 0.0005], ["N", 0.1611, 0.6529, 0.0125], ["N", 0.3252, 0.9942, 0.012], ["N", 0.1709, 0.1662, 0.0144], ["N", 0.3323, 0.496, 0.0141], ["N", 0.4964, 0.827, 0.0135], ["N", 0.5104, 0.3332, 0.0124], ["N", 0.6672, 0.6697, 0.014], ["N", 0.8383, 0.0065, 0.0114], ["N", 0.6509, 0.149, 0.0164], ["N", 0.8383, 0.5017, 0.0132], ["N", 0.9967, 0.8301, 0.014], ["N", 0.0009, 0.3273, 0.0147], ["Ga", 0.1657, 0.6635, 0.0543], ["Ga", 0.3325, 0.9991, 0.0548], ["Ga", 0.1667, 0.1665, 0.0556], ["Ga", 0.3327, 0.5001, 0.0554], ["Ga", 0.4995, 0.8324, 0.0549], ["Ga", 0.5021, 0.3332, 0.055], ["Ga", 0.6671, 0.6679, 0.0556], ["Ga", 0.8344, 0.0015, 0.0541], ["Ga", 0.6648, 0.1642, 0.0566], ["Ga", 0.8353, 0.5006, 0.0549], ["Ga", 0.9998, 0.8333, 0.0554], ["Ga", 0.0002, 0.3336, 0.0555], ["N", 0.0, 0.5, 0.0689], ["N", 0.1667, 0.8333, 0.0689], ["N", 0.0, 0.0, 0.0689], ["N", 0.1667, 0.3333, 0.0689], ["N", 0.3333, 0.6667, 0.0689], ["N", 0.3333, 0.1667, 0.0689], ["N", 0.5, 0.5, 0.0689], ["N", 0.6667, 0.8333, 0.0689], ["N", 0.5, 0.0, 0.0689], ["N", 0.6667, 0.3333, 0.0689], ["N", 0.8333, 0.6667, 0.0689], ["N", 0.8333, 0.1667, 0.0689], ["Ga", 0.0, 0.5, 0.1105], ["Ga", 0.1667, 0.8333, 0.1105], ["Ga", 0.0, 0.0, 0.1105], ["Ga", 0.1667, 0.3333, 0.1105], ["Ga", 0.3333, 0.6667, 0.1105], ["Ga", 0.3333, 0.1667, 0.1105], ["Ga", 0.5, 0.5, 0.1105], ["Ga", 0.6667, 0.8333, 0.1105], ["Ga", 0.5, 0.0, 0.1105], ["Ga", 0.6667, 0.3333, 0.1105], ["Ga", 0.8333, 0.6667, 0.1105], ["Ga", 0.8333, 0.1667, 0.1105], ["N", 0.1667, 0.6667, 0.1242], ["N", 0.3333, 1.0, 0.1242], ["N", 0.1667, 0.1667, 0.1242], ["N", 0.3333, 0.5, 0.1242], ["N", 0.5, 0.8333, 0.1242], ["N", 0.5, 0.3333, 0.1242], ["N", 0.6667, 0.6667, 0.1242], ["N", 0.8333, 1.0, 0.1242], ["N", 0.6667, 0.1667, 0.1242], ["N", 0.8333, 0.5, 0.1242], ["N", 0.0, 0.8333, 0.1242], ["N", 1.0, 0.3333, 0.1242], ["Ga", 0.1667, 0.6667, 0.1658], ["Ga", 0.3333, 1.0, 0.1658], ["Ga", 0.1667, 0.1667, 0.1658], ["Ga", 0.3333, 0.5, 0.1658], ["Ga", 0.5, 0.8333, 0.1658], ["Ga", 0.5, 0.3333, 0.1658], ["Ga", 0.6667, 0.6667, 0.1658], ["Ga", 0.8333, 1.0, 0.1658], ["Ga", 0.6667, 0.1667, 0.1658], ["Ga", 0.8333, 0.5, 0.1658], ["Ga", 0.0, 0.8333, 0.1658], ["Ga", 1.0, 0.3333, 0.1658], ["N", 0.0, 0.5, 0.1794], ["N", 0.1667, 0.8333, 0.1794], ["N", 0.0, 0.0, 0.1794], ["N", 0.1667, 0.3333, 0.1794], ["N", 0.3333, 0.6667, 0.1794], ["N", 0.3333, 0.1667, 0.1794], ["N", 0.5, 0.5, 0.1794], ["N", 0.6667, 0.8333, 0.1794], ["N", 0.5, 0.0, 0.1794], ["N", 0.6667, 0.3333, 0.1794], ["N", 0.8333, 0.6667, 0.1794], ["N", 0.8333, 0.1667, 0.1794], ["Ga", 0.0, 0.5, 0.2211], ["Ga", 0.1667, 0.8333, 0.2211], ["Ga", 0.0, 0.0, 0.2211], ["Ga", 0.1667, 0.3333, 0.2211], ["Ga", 0.3333, 0.6667, 0.2211], ["Ga", 0.3333, 0.1667, 0.2211], ["Ga", 0.5, 0.5, 0.2211], ["Ga", 0.6667, 0.8333, 0.2211], ["Ga", 0.5, 0.0, 0.2211], ["Ga", 0.6667, 0.3333, 0.2211], ["Ga", 0.8333, 0.6667, 0.2211], ["Ga", 0.8333, 0.1667, 0.2211], ["N", 0.1667, 0.6667, 0.2347], ["N", 0.3333, 1.0, 0.2347], ["N", 0.1667, 0.1667, 0.2347], ["N", 0.3333, 0.5, 0.2347], ["N", 0.5, 0.8333, 0.2347], ["N", 0.5, 0.3333, 0.2347], ["N", 0.6667, 0.6667, 0.2347], ["N", 0.8333, 1.0, 0.2347], ["N", 0.6667, 0.1667, 0.2347], ["N", 0.8333, 0.5, 0.2347], ["N", 0.0, 0.8333, 0.2347], ["N", 1.0, 0.3333, 0.2347], ["H", 0.3333, 1.0, 0.2564], ["H", 0.1667, 0.1667, 0.2564], ["H", 0.3333, 0.5, 0.2564], ["H", 0.5, 0.8333, 0.2564], ["H", 0.6667, 0.6667, 0.2564], ["H", 0.6667, 0.1667, 0.2564], ["H", 0.8333, 0.5, 0.2564], ["H", 0.0, 0.8333, 0.2564], ["H", 1.0, 0.3333, 0.2564], ["N", 0.1584, 0.4965, 0.6251], ["Ta", 0.0703, 0.3593, 0.9279], ["N", 0.4933, 0.517, 0.6395], ["Ta", 0.3118, 0.3996, 0.7308], ["O", 0.6033, 0.1836, 0.8236], ["La", 0.4808, 0.2984, 0.6655], ["O", 0.0558, 0.4075, 0.8452], ["O", 0.6553, 0.9853, 0.715], ["N", 0.6716, 0.858, 0.959], ["O", 0.7475, 0.3611, 0.8699], ["O", 0.1335, 0.1481, 0.7991], ["O", 0.4721, 0.3595, 0.7264], ["Ta", 0.9572, 0.4949, 0.858], ["O", 0.4403, 0.5636, 0.8584], ["O", 0.0933, 0.0073, 0.6833], ["O", 0.9367, 0.1805, 0.9157], ["Ta", 0.7005, 0.9528, 0.8072], ["Ta", 0.3496, 0.9209, 0.6656], ["O", 0.3792, 0.0365, 0.7641], ["O", 0.8746, 0.1945, 0.6342], ["N", 0.1697, 0.8274, 0.6422], ["Ta", 0.9878, 0.9776, 0.7844], ["N", 0.4913, 0.5039, 0.9612], ["O", 0.7122, 0.3825, 0.7004], ["O", 0.7992, 0.313, 0.7605], ["Ta", 0.6463, 0.3923, 0.8311], ["O", 0.8853, 0.9515, 0.876], ["O", 0.0711, 0.6734, 0.8399], ["La", 0.9826, 0.6155, 0.9308], ["O", 0.3807, 0.0564, 0.6951], ["O", 0.1017, 0.7003, 0.7414], ["N", 0.9646, 0.7375, 0.6946], ["O", 0.8997, 0.2204, 0.6889], ["O", 0.4937, 0.1156, 0.9018], ["Ta", 0.7653, 0.2451, 0.7984], ["La", 0.3053, 0.5598, 0.6674], ["N", 0.2312, 0.3696, 0.9065], ["O", 0.0482, 0.9967, 0.9611], ["O", 0.8046, 0.6431, 0.9611], ["Ta", 0.1835, 0.5818, 0.736], ["N", 0.8427, 0.4287, 0.8196], ["La", 0.6908, 0.0323, 0.662], ["Ta", 0.6479, 0.5507, 0.9359], ["O", 0.054, 0.8829, 0.9073], ["N", 0.4863, 0.3089, 0.859], ["O", 0.5383, 0.8473, 0.9026], ["O", 0.6573, 0.9446, 0.8458], ["Ta", 0.3612, 0.39, 0.8739], ["O", 0.6967, 0.5824, 0.8328], ["Ta", 0.5859, 0.3035, 0.8943], ["Ta", 0.6596, 0.6872, 0.6502], ["Ta", 0.009, 0.8348, 0.6592], ["O", 0.3603, 0.6763, 0.9589], ["O", 0.6233, 0.7106, 0.6892], ["Ta", 0.1046, 0.817, 0.8736], ["O", 0.0099, 0.4504, 0.8983], ["O", 0.718, 0.4264, 0.9247], ["O", 0.219, 0.2719, 0.8487], ["La", 0.9928, 0.6403, 0.788], ["O", 0.0939, 0.889, 0.7838], ["N", 0.8305, 0.6815, 0.6402], ["N", 0.3587, 0.5813, 0.7199], ["N", 0.972, 0.0032, 0.746], ["La", 0.8827, 0.9406, 0.9285], ["N", 0.4807, 0.3913, 0.9101], ["O", 0.8042, 0.3012, 0.975], ["N", 0.8738, 0.1594, 0.8076], ["O", 0.6828, 0.34, 0.6397], ["O", 0.7871, 0.605, 0.7651], ["La", 0.2586, 0.9775, 0.9361], ["O", 0.3456, 0.1988, 0.9597], ["La", 0.5973, 0.6085, 0.7861], ["O", 0.1052, 0.5323, 0.6986], ["O", 0.2704, 0.3385, 0.6901], ["La", 0.1349, 0.9229, 0.7259], ["La", 0.4477, 0.9351, 0.8665], ["O", 0.1552, 0.5661, 0.7786], ["Ta", 0.5313, 0.7901, 0.7178], ["N", 0.1642, 0.3228, 0.9607], ["La", 0.98, 0.171, 0.8628], ["La", 0.7539, 0.6147, 0.7187], ["Ta", 0.3329, 0.3488, 0.9427], ["La", 0.8899, 0.4203, 0.6689], ["O", 0.7013, 0.6944, 0.9104], ["N", 0.6591, 0.8413, 0.6347], ["N", 0.2418, 0.8073, 0.8938], ["Ta", 0.5083, 0.8365, 0.9425], ["O", 0.6285, 0.7372, 0.7433], ["O", 0.9789, 0.9741, 0.6349], ["N", 0.8053, 0.8597, 0.8042], ["O", 0.2978, 0.1906, 0.6369], ["O", 0.5455, 0.3557, 0.7972], ["O", 0.3668, 0.4394, 0.7722], ["La", 0.085, 0.1818, 0.6587], ["La", 0.3254, 0.1128, 0.8127], ["O", 0.5206, 0.7903, 0.7965], ["O", 0.365, 0.9081, 0.8146], ["La", 0.1666, 0.383, 0.7985], ["O", 0.2197, 0.9812, 0.8522], ["N", 0.4873, 0.0272, 0.6392], ["Ta", 0.4374, 0.9085, 0.7788], ["N", 0.1282, 0.3681, 0.7433], ["N", 0.6307, 0.0466, 0.7782], ["O", 0.0511, 0.4834, 0.956], ["O", 0.4756, 0.9768, 0.9595], ["La", 0.8927, 0.168, 0.7346], ["O", 0.9279, 0.6305, 0.8824], ["La", 0.6885, 0.7535, 0.8636], ["O", 0.3839, 0.7893, 0.7447], ["O", 0.1412, 0.7883, 0.9618], ["N", 0.4213, 0.807, 0.6813], ["La", 0.5668, 0.2258, 0.7362]]}, "structure_after_r2scan": {"lattice_angstrom": [[9.567, 5.524, 0.0], [-9.567, 5.524, 0.0], [0.0, 0.0, 46.988]], "sites_fractional": [["Ga", 0.018, 0.5005, 0.5969], ["Ga", 0.1693, 0.8372, 0.599], ["Ga", 0.9931, 0.9966, 0.5956], ["Ga", 0.1643, 0.3529, 0.5958], ["Ga", 0.3192, 0.6542, 0.5959], ["Ga", 0.327, 0.1715, 0.5986], ["Ga", 0.4991, 0.4983, 0.5981], ["Ga", 0.6625, 0.8348, 0.5945], ["Ga", 0.4963, 0.0046, 0.5989], ["Ga", 0.6723, 0.3344, 0.6001], ["Ga", 0.8373, 0.668, 0.5983], ["Ga", 0.8361, 0.1701, 0.5959], ["N", 0.1674, 0.675, 0.5823], ["N", 0.3304, 0.0057, 0.5846], ["N", 0.1603, 0.1744, 0.585], ["N", 0.3393, 0.5018, 0.5816], ["N", 0.4889, 0.8312, 0.5845], ["N", 0.5028, 0.3331, 0.5851], ["N", 0.6683, 0.6654, 0.5835], ["N", 0.8304, 0.0009, 0.5821], ["N", 0.6653, 0.1664, 0.5842], ["N", 0.8422, 0.5012, 0.586], ["N", 0.0027, 0.834, 0.5836], ["N", 0.9951, 0.3319, 0.5801], ["Ga", 0.1664, 0.6682, 0.5413], ["Ga", 0.3328, 0.0006, 0.5427], ["Ga", 0.166, 0.1683, 0.5426], ["Ga", 0.3349, 0.5002, 0.5409], ["Ga", 0.4977, 0.8333, 0.5423], ["Ga", 0.5008, 0.3333, 0.543], ["Ga", 0.6669, 0.6657, 0.5421], ["Ga", 0.8334, 0.0008, 0.5412], ["Ga", 0.6663, 0.1669, 0.5426], ["Ga", 0.8347, 0.4998, 0.5432], ["Ga", 0.0006, 0.8327, 0.5421], ["Ga", 0.9992, 0.3329, 0.5402], ["N", 0.0, 0.5, 0.5282], ["N", 0.1667, 0.8333, 0.5282], ["N", 0.0, 0.0, 0.5282], ["N", 0.1667, 0.3333, 0.5282], ["N", 0.3333, 0.6667, 0.5282], ["N", 0.3333, 0.1667, 0.5282], ["N", 0.5, 0.5, 0.5282], ["N", 0.6667, 0.8333, 0.5282], ["N", 0.5, 0.0, 0.5282], ["N", 0.6667, 0.3333, 0.5282], ["N", 0.8333, 0.6667, 0.5282], ["N", 0.8333, 0.1667, 0.5282], ["Ga", 0.0, 0.5, 0.4866], ["Ga", 0.1667, 0.8333, 0.4866], ["Ga", 0.0, 0.0, 0.4866], ["Ga", 0.1667, 0.3333, 0.4866], ["Ga", 0.3333, 0.6667, 0.4866], ["Ga", 0.3333, 0.1667, 0.4866], ["Ga", 0.5, 0.5, 0.4866], ["Ga", 0.6667, 0.8333, 0.4866], ["Ga", 0.5, 0.0, 0.4866], ["Ga", 0.6667, 0.3333, 0.4866], ["Ga", 0.8333, 0.6667, 0.4866], ["Ga", 0.8333, 0.1667, 0.4866], ["N", 0.1667, 0.6667, 0.473], ["N", 0.3333, 1.0, 0.473], ["N", 0.1667, 0.1667, 0.473], ["N", 0.3333, 0.5, 0.473], ["N", 0.5, 0.8333, 0.473], ["N", 0.5, 0.3333, 0.473], ["N", 0.6667, 0.6667, 0.473], ["N", 0.8333, 1.0, 0.473], ["N", 0.6667, 0.1667, 0.473], ["N", 0.8333, 0.5, 0.473], ["N", 0.0, 0.8333, 0.473], ["N", 1.0, 0.3333, 0.473], ["Ga", 0.1667, 0.6667, 0.4313], ["Ga", 0.3333, 1.0, 0.4313], ["Ga", 0.1667, 0.1667, 0.4313], ["Ga", 0.3333, 0.5, 0.4313], ["Ga", 0.5, 0.8333, 0.4313], ["Ga", 0.5, 0.3333, 0.4313], ["Ga", 0.6667, 0.6667, 0.4313], ["Ga", 0.8333, 1.0, 0.4313], ["Ga", 0.6667, 0.1667, 0.4313], ["Ga", 0.8333, 0.5, 0.4313], ["Ga", 0.0, 0.8333, 0.4313], ["Ga", 1.0, 0.3333, 0.4313], ["N", 0.0, 0.5, 0.4177], ["N", 0.1667, 0.8333, 0.4177], ["N", 0.0, 0.0, 0.4177], ["N", 0.1667, 0.3333, 0.4177], ["N", 0.3333, 0.6667, 0.4177], ["N", 0.3333, 0.1667, 0.4177], ["N", 0.5, 0.5, 0.4177], ["N", 0.6667, 0.8333, 0.4177], ["N", 0.5, 0.0, 0.4177], ["N", 0.6667, 0.3333, 0.4177], ["N", 0.8333, 0.6667, 0.4177], ["N", 0.8333, 0.1667, 0.4177], ["Ga", 0.0, 0.5, 0.376], ["Ga", 0.1667, 0.8333, 0.376], ["Ga", 0.0, 0.0, 0.376], ["Ga", 0.1667, 0.3333, 0.376], ["Ga", 0.3333, 0.6667, 0.376], ["Ga", 0.3333, 0.1667, 0.376], ["Ga", 0.5, 0.5, 0.376], ["Ga", 0.6667, 0.8333, 0.376], ["Ga", 0.5, 0.0, 0.376], ["Ga", 0.6667, 0.3333, 0.376], ["Ga", 0.8333, 0.6667, 0.376], ["Ga", 0.8333, 0.1667, 0.376], ["N", 0.1667, 0.6667, 0.3624], ["N", 0.3333, 1.0, 0.3624], ["N", 0.1667, 0.1667, 0.3624], ["N", 0.3333, 0.5, 0.3624], ["N", 0.5, 0.8333, 0.3624], ["N", 0.5, 0.3333, 0.3624], ["N", 0.6667, 0.6667, 0.3624], ["N", 0.8333, 1.0, 0.3624], ["N", 0.6667, 0.1667, 0.3624], ["N", 0.8333, 0.5, 0.3624], ["N", 0.0, 0.8333, 0.3624], ["N", 1.0, 0.3333, 0.3624], ["H", 0.3333, 1.0, 0.3407], ["H", 0.1667, 0.1667, 0.3407], ["H", 0.3333, 0.5, 0.3407], ["H", 0.5, 0.8333, 0.3407], ["H", 0.6667, 0.6667, 0.3407], ["H", 0.6667, 0.1667, 0.3407], ["H", 0.8333, 0.5, 0.3407], ["H", 0.0, 0.8333, 0.3407], ["H", 1.0, 0.3333, 0.3407], ["Ga", 0.9916, 0.4782, 0.9953], ["Ga", 0.1587, 0.8206, 0.0002], ["Ga", 0.008, 0.0027, 0.9987], ["Ga", 0.1661, 0.3302, 0.0008], ["Ga", 0.3316, 0.6614, 0.9988], ["Ga", 0.3375, 0.171, 0.0012], ["Ga", 0.5037, 0.5037, 0.0021], ["Ga", 0.671, 0.8392, 0.9993], ["Ga", 0.493, 0.9932, 0.0011], ["Ga", 0.6831, 0.3253, 0.0006], ["Ga", 0.8327, 0.6663, 0.0018], ["Ga", 0.8261, 0.1755, 0.0005], ["N", 0.1622, 0.655, 0.0123], ["N", 0.3263, 0.9964, 0.0124], ["N", 0.1717, 0.1677, 0.0143], ["N", 0.3337, 0.4978, 0.014], ["N", 0.4976, 0.8289, 0.0136], ["N", 0.5116, 0.3348, 0.0124], ["N", 0.6689, 0.6715, 0.0142], ["N", 0.8396, 0.0085, 0.0119], ["N", 0.6533, 0.1514, 0.0167], ["N", 0.8394, 0.5028, 0.0132], ["N", 0.9986, 0.8322, 0.0139], ["N", 0.0025, 0.3292, 0.0144], ["Ga", 0.1657, 0.6637, 0.054], ["Ga", 0.3324, 0.9993, 0.0549], ["Ga", 0.1667, 0.1668, 0.0554], ["Ga", 0.3327, 0.5003, 0.0553], ["Ga", 0.4996, 0.8325, 0.055], ["Ga", 0.5023, 0.3334, 0.0549], ["Ga", 0.6673, 0.6681, 0.0556], ["Ga", 0.8346, 0.0019, 0.0542], ["Ga", 0.6651, 0.1646, 0.0568], ["Ga", 0.8356, 0.5008, 0.0549], ["Ga", 0.0001, 0.8337, 0.0552], ["Ga", 0.0007, 0.334, 0.0553], ["N", 0.0, 0.5, 0.0689], ["N", 0.1667, 0.8333, 0.0689], ["N", 0.0, 0.0, 0.0689], ["N", 0.1667, 0.3333, 0.0689], ["N", 0.3333, 0.6667, 0.0689], ["N", 0.3333, 0.1667, 0.0689], ["N", 0.5, 0.5, 0.0689], ["N", 0.6667, 0.8333, 0.0689], ["N", 0.5, 0.0, 0.0689], ["N", 0.6667, 0.3333, 0.0689], ["N", 0.8333, 0.6667, 0.0689], ["N", 0.8333, 0.1667, 0.0689], ["Ga", 0.0, 0.5, 0.1105], ["Ga", 0.1667, 0.8333, 0.1105], ["Ga", 0.0, 0.0, 0.1105], ["Ga", 0.1667, 0.3333, 0.1105], ["Ga", 0.3333, 0.6667, 0.1105], ["Ga", 0.3333, 0.1667, 0.1105], ["Ga", 0.5, 0.5, 0.1105], ["Ga", 0.6667, 0.8333, 0.1105], ["Ga", 0.5, 0.0, 0.1105], ["Ga", 0.6667, 0.3333, 0.1105], ["Ga", 0.8333, 0.6667, 0.1105], ["Ga", 0.8333, 0.1667, 0.1105], ["N", 0.1667, 0.6667, 0.1242], ["N", 0.3333, 1.0, 0.1242], ["N", 0.1667, 0.1667, 0.1242], ["N", 0.3333, 0.5, 0.1242], ["N", 0.5, 0.8333, 0.1242], ["N", 0.5, 0.3333, 0.1242], ["N", 0.6667, 0.6667, 0.1242], ["N", 0.8333, 1.0, 0.1242], ["N", 0.6667, 0.1667, 0.1242], ["N", 0.8333, 0.5, 0.1242], ["N", 0.0, 0.8333, 0.1242], ["N", 1.0, 0.3333, 0.1242], ["Ga", 0.1667, 0.6667, 0.1658], ["Ga", 0.3333, 1.0, 0.1658], ["Ga", 0.1667, 0.1667, 0.1658], ["Ga", 0.3333, 0.5, 0.1658], ["Ga", 0.5, 0.8333, 0.1658], ["Ga", 0.5, 0.3333, 0.1658], ["Ga", 0.6667, 0.6667, 0.1658], ["Ga", 0.8333, 1.0, 0.1658], ["Ga", 0.6667, 0.1667, 0.1658], ["Ga", 0.8333, 0.5, 0.1658], ["Ga", 0.0, 0.8333, 0.1658], ["Ga", 1.0, 0.3333, 0.1658], ["N", 0.0, 0.5, 0.1794], ["N", 0.1667, 0.8333, 0.1794], ["N", 0.0, 0.0, 0.1794], ["N", 0.1667, 0.3333, 0.1794], ["N", 0.3333, 0.6667, 0.1794], ["N", 0.3333, 0.1667, 0.1794], ["N", 0.5, 0.5, 0.1794], ["N", 0.6667, 0.8333, 0.1794], ["N", 0.5, 0.0, 0.1794], ["N", 0.6667, 0.3333, 0.1794], ["N", 0.8333, 0.6667, 0.1794], ["N", 0.8333, 0.1667, 0.1794], ["Ga", 0.0, 0.5, 0.2211], ["Ga", 0.1667, 0.8333, 0.2211], ["Ga", 0.0, 0.0, 0.2211], ["Ga", 0.1667, 0.3333, 0.2211], ["Ga", 0.3333, 0.6667, 0.2211], ["Ga", 0.3333, 0.1667, 0.2211], ["Ga", 0.5, 0.5, 0.2211], ["Ga", 0.6667, 0.8333, 0.2211], ["Ga", 0.5, 0.0, 0.2211], ["Ga", 0.6667, 0.3333, 0.2211], ["Ga", 0.8333, 0.6667, 0.2211], ["Ga", 0.8333, 0.1667, 0.2211], ["N", 0.1667, 0.6667, 0.2347], ["N", 0.3333, 1.0, 0.2347], ["N", 0.1667, 0.1667, 0.2347], ["N", 0.3333, 0.5, 0.2347], ["N", 0.5, 0.8333, 0.2347], ["N", 0.5, 0.3333, 0.2347], ["N", 0.6667, 0.6667, 0.2347], ["N", 0.8333, 1.0, 0.2347], ["N", 0.6667, 0.1667, 0.2347], ["N", 0.8333, 0.5, 0.2347], ["N", 0.0, 0.8333, 0.2347], ["N", 1.0, 0.3333, 0.2347], ["H", 0.3333, 1.0, 0.2564], ["H", 0.1667, 0.1667, 0.2564], ["H", 0.3333, 0.5, 0.2564], ["H", 0.5, 0.8333, 0.2564], ["H", 0.6667, 0.6667, 0.2564], ["H", 0.6667, 0.1667, 0.2564], ["H", 0.8333, 0.5, 0.2564], ["H", 0.0, 0.8333, 0.2564], ["H", 1.0, 0.3333, 0.2564], ["N", 0.1569, 0.4903, 0.6261], ["Ta", 0.0774, 0.3662, 0.9269], ["N", 0.4959, 0.5124, 0.6391], ["Ta", 0.3164, 0.3924, 0.731], ["O", 0.619, 0.1715, 0.8291], ["La", 0.4862, 0.2828, 0.6667], ["O", 0.0673, 0.409, 0.8456], ["O", 0.6646, 0.9783, 0.7152], ["N", 0.6764, 0.8639, 0.9594], ["O", 0.7592, 0.3706, 0.8707], ["O", 0.1275, 0.1361, 0.8046], ["O", 0.4944, 0.3786, 0.7268], ["Ta", 0.9672, 0.4972, 0.8577], ["O", 0.4711, 0.5833, 0.8606], ["O", 0.0877, 0.0, 0.6838], ["O", 0.9478, 0.189, 0.9138], ["Ta", 0.692, 0.9302, 0.8069], ["Ta", 0.3515, 0.9121, 0.6652], ["O", 0.3795, 0.0336, 0.7623], ["O", 0.87, 0.1952, 0.6345], ["N", 0.1741, 0.8254, 0.6414], ["Ta", 0.9864, 0.9731, 0.7865], ["N", 0.496, 0.5083, 0.9614], ["O", 0.718, 0.3641, 0.7014], ["O", 0.8202, 0.3078, 0.7637], ["Ta", 0.655, 0.3793, 0.831], ["O", 0.8992, 0.9562, 0.8742], ["O", 0.0791, 0.6749, 0.8394], ["La", 0.9892, 0.6243, 0.9299], ["O", 0.3689, 0.0421, 0.6938], ["O", 0.1046, 0.6945, 0.7414], ["N", 0.9726, 0.7334, 0.694], ["O", 0.9125, 0.2097, 0.6887], ["O", 0.5015, 0.1204, 0.9019], ["Ta", 0.7732, 0.2286, 0.8012], ["La", 0.3114, 0.5534, 0.6674], ["N", 0.2413, 0.3819, 0.9057], ["O", 0.0421, 0.0006, 0.9608], ["O", 0.8098, 0.6498, 0.9614], ["Ta", 0.1925, 0.5798, 0.736], ["N", 0.8544, 0.4197, 0.8203], ["La", 0.6931, 0.0213, 0.6628], ["Ta", 0.6546, 0.5575, 0.936], ["O", 0.0632, 0.8914, 0.9067], ["N", 0.5013, 0.32, 0.8593], ["O", 0.5462, 0.8655, 0.9048], ["O", 0.6417, 0.9018, 0.8448], ["Ta", 0.3818, 0.4079, 0.8746], ["O", 0.7066, 0.5692, 0.8274], ["Ta", 0.5951, 0.3086, 0.8946], ["Ta", 0.6609, 0.6818, 0.6497], ["Ta", 0.0131, 0.8303, 0.659], ["O", 0.3626, 0.6804, 0.9592], ["O", 0.6282, 0.7091, 0.6883], ["Ta", 0.1141, 0.8225, 0.8733], ["O", 0.0219, 0.4649, 0.8981], ["O", 0.7283, 0.438, 0.9246], ["O", 0.2488, 0.298, 0.8471], ["La", 0.9918, 0.6287, 0.787], ["O", 0.0901, 0.8819, 0.7853], ["N", 0.8345, 0.6821, 0.6396], ["N", 0.3677, 0.5749, 0.7206], ["N", 0.9877, 0.0116, 0.7482], ["La", 0.8825, 0.9463, 0.9275], ["N", 0.487, 0.394, 0.9109], ["O", 0.8041, 0.3005, 0.9748], ["N", 0.874, 0.1356, 0.8095], ["O", 0.6871, 0.3408, 0.6396], ["O", 0.781, 0.5742, 0.7615], ["La", 0.2666, 0.9854, 0.935], ["O", 0.3458, 0.2023, 0.9602], ["La", 0.6007, 0.5928, 0.7828], ["O", 0.1138, 0.5287, 0.6983], ["O", 0.2771, 0.3272, 0.6913], ["La", 0.142, 0.9196, 0.7265], ["La", 0.461, 0.9377, 0.8665], ["O", 0.1693, 0.5703, 0.7787], ["Ta", 0.5357, 0.7845, 0.7175], ["N", 0.1668, 0.326, 0.9601], ["La", 0.0107, 0.1756, 0.8612], ["La", 0.7556, 0.6022, 0.7156], ["Ta", 0.3386, 0.3554, 0.9428], ["La", 0.8951, 0.4029, 0.669], ["O", 0.7061, 0.6987, 0.91], ["N", 0.66, 0.8359, 0.6341], ["N", 0.2472, 0.8088, 0.8938], ["Ta", 0.5116, 0.8439, 0.9437], ["O", 0.6381, 0.7317, 0.7417], ["O", 0.9833, 0.9728, 0.6347], ["N", 0.7982, 0.8395, 0.8031], ["O", 0.3043, 0.1887, 0.6371], ["O", 0.5622, 0.3271, 0.7951], ["O", 0.3658, 0.4115, 0.7734], ["La", 0.0885, 0.1762, 0.6596], ["La", 0.3241, 0.1062, 0.8116], ["O", 0.5148, 0.7795, 0.7927], ["O", 0.3669, 0.9069, 0.8135], ["La", 0.1724, 0.3812, 0.7984], ["O", 0.2329, 0.9886, 0.8527], ["N", 0.4931, 0.0241, 0.6397], ["Ta", 0.437, 0.9045, 0.7778], ["N", 0.1353, 0.3702, 0.7435], ["N", 0.6297, 0.0459, 0.7796], ["O", 0.051, 0.4872, 0.9554], ["O", 0.4794, 0.9839, 0.9605], ["La", 0.8964, 0.1629, 0.7352], ["O", 0.9311, 0.6412, 0.8806], ["La", 0.7244, 0.7448, 0.8605], ["O", 0.3862, 0.7867, 0.7425], ["O", 0.1481, 0.7981, 0.9614], ["N", 0.4271, 0.8003, 0.681], ["La", 0.5878, 0.2483, 0.7439]]}, "definitions": "The barrier for holes is the channel's valence edge less the insulator's, and that for electrons is the insulator's conduction edge less the channel's. By our own rule, the glass's valence edge passes over one filled level for every 20 anions, which in oxides usually puts it 0.2 to 0.7 eV under the highest, and with nitrogen can put it further. Its conduction edge passes over up to as many empty levels that are spread over fewer than ten atoms.", "run_times": ["r²SCAN and HSE06 on the channel's crystal (4 atoms): 11 s on 16 vCPUs (Intel Xeon).", "melt, quench and vibrations of the glass with PET-MAD, 6 runs (93 atoms): 2,244 to 2,349 s each on 4 vCPUs (AMD EPYC).", "r²SCAN relaxation of the glass in the DFT code, 6 runs (93 atoms): 164 to 508 s each on 16 vCPUs (AMD EPYC, Intel Xeon).", "levels of the glass in the DFT code, once with HSE06 and twice with dielectric-dependent PBE0, 6 runs (93 atoms): 208 to 1,402 s each on 16 vCPUs (AMD EPYC, Intel Xeon).", "melt and quench of the insulator on the channel with PET-MAD, 10 runs (280 atoms): 1,127 to 1,968 s each on 16 vCPUs (AMD EPYC).", "r²SCAN relaxation of the stack in the DFT code, 10 runs (370 atoms): 509 to 1,517 s each on 16 vCPUs (AMD EPYC, Intel Xeon)."]}